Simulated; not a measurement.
{"formula": "BaCa2RuO5", "space_group": "Immm", "property": "magnetic ground state among collinear orders", "method": {"name": "r²SCAN", "program": "dft", "known_error": "On oxides and halides that come out as metals without a U in our tests, it told rightly whether a magnet has a net moment or is an antiferromagnet in 25 of 44, and gave moments to 32 of 38 that have no magnetic order. Its competing phases and elements may have used one too. Put on one zero, their energies agreed within 0.13 meV per atom in nine of ten, but about one magnetic run in fifty ended in another state."}, "notes": ["The moments are spins alone, and a site's is that within a sphere whose radius is about 0.4 of its atom's shortest bond. That holds only a third to three quarters of a 4d or 5d ion's spin.", "A label such as O1 counts that element's sites, in the structure's order.", "Without a U, r²SCAN can turn an insulating oxide or halide with moments into a metal.", "r²SCAN can give a metal moments that are too large, or that the real one lacks, and can choose the wrong order."], "caution": "Some of these results are doubtful; see the notes after them.", "values": {"magnetic_order": "antiferromagnetic", "kind_of_order_is_decided_in_this_method": true, "net_moment_μB_per_formula_unit": 0.0, "site_moments_μB": {"Ru": [1.08, -1.08], "O1": [0.19, -0.19], "O2": [0.06, -0.06]}, "list_of_orders": [{"order": "the ground state's order (spins opposed in none of the Ru–Ru pairs at 3.87 Å, all at 5.81 Å and half at 6.57 Å)", "energy_meV_per_magnetic_atom": -6.6}, {"order": "spins opposed in none of the Ru–Ru pairs at 3.87 Å, half at 5.81 Å and 1/4 at 6.57 Å", "energy_meV_per_magnetic_atom": -3.1}, {"order": "spins opposed in none of the Ru–Ru pairs at 3.87 Å, half at 5.81 Å and 3/4 at 6.57 Å", "energy_meV_per_magnetic_atom": -1.8}, {"order": "parallel spins", "energy_meV_per_magnetic_atom": 0}, {"order": "spins opposed in all of the Ru–Ru pairs at 3.87 Å, none at 5.81 Å and half at 6.57 Å", "energy_meV_per_magnetic_atom": 118}]}, "structure": {"cell": {"a": 3.872, "b": 5.803, "c": 11.128}, "sites": [["Ba", "2a", 0, 0, 0], ["Ca", "4j", 0.5, 0, 0.2878], ["Ru", "2c", 0.5, 0.5, 0], ["O", "2d", 0.5, 0, 0.5], ["O", "8l", 0, 0.2356, 0.3661]], "relaxed_in": "r²SCAN", "starting_structure": "a calculated one, made by putting other elements into a structure from the Materials Project or the Crystallography Open Database and relaxing it with the learned potential PET-OMat"}, "ground_state": {"method": "r²SCAN", "program": "dft", "energy_above_hull_meV_per_atom": 39}, "notes_on_the_results": {"notes": ["By their coarse meshes of k-points, the list's energies can be several meV off.", "Spins are parallel out to 3.87 Å, and opposed in all of the Ru–Ru pairs at 5.80 Å and in half at 6.57 Å. The spins form alternating (011) layers, 5.1 Å apart. The pairs that O bridges at over 140° are Ru–O–Ru at 3.87 Å (180°), all parallel.", "This is the lowest state found from nine collinear starts. The list's distances and energies, per Ru, are from rougher runs with fewer k-points, on the structure relaxed from parallel spins. With the two compared states relaxed and with the full k-points, this state lies 8.7 meV per Ru below parallel spins. The list leaves out further states, from +2.4 up.", "The ground state leaves out spin–orbit coupling, which is strong on Ru, and can change or remove the moments, and with them the order and any gap."]}}